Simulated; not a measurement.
{"what": "the N 1s and Ga 2p XPS lines at a defect", "defect": "interstitial H", "place": "2.2 Å into the GaN from interface 2, the N face, (000-1), of GaN under SiO₂", "stack": "SiO₂ on the polar faces of GaN", "series": ["XPS lines: interstitial H in a stack of SiO₂ on the polar faces of GaN, by its depth at interface 2, the N face, (000-1), of GaN under SiO₂"], "model": "The clean cell has 266 atoms and is 11.5 × 11.5 Å in the plane. It repeats 12 Å of GaN and 13 Å of amorphous SiO₂, with no vacuum. In the plane the GaN has r²SCAN's lattice constant (a = 3.184 Å). The film is one small, fully bonded network of about 2.3 g/cm³, which stands in for the glass. Interface 1 has 12 Ga–O bonds to the film. Interface 2 has seven N–Si and four N–Ga bonds to the film, with four Ga atoms in the film beside it. Both faces' bonding was chosen by counting electrons, to fill every bond and to offset the crystal's polarisation. The cell has one threefold Ga atom and three threefold O atoms. The cell is one of 48 networks that were annealed by switching bonds under a model of springs, with six H atoms on chosen sorts of site. The learned potential PET-MAD relaxed the lowest, and r²SCAN chose among eight for a low energy, a clean gap, a small field in the channel and a usual density. The cell was aged until 47 anneals and pushes with PET-MAD proposed nothing that r²SCAN put 0.01 eV lower. r²SCAN then relaxed its atoms and its period. A real interface has many local structures, and this is only one.", "method": "XPS binding energies by ΔSCF in VASP 6.6.1, with plane waves to 420 eV and PAW potentials, in the screened hybrid HSE06, the meta-GGA r²SCAN and the GGA PBEsol, each self-consistent. A binding energy is the total energy with one core electron taken from one atom, less the ground state's, with the atoms held. The valence electrons relax about the hole. The hole is spherical and has no spin, and the other core electrons are frozen, so there are no multiplets, spin–orbit splittings, satellites or widths. The structures were relaxed beforehand in our DFT code's HSE06. The runs have the one k-point (¼, ¼, ¼). The electron leaves the cell, and the hole's periodic images are removed by this study's own solution of Komsa and Pasquarello's model, with the layers' calculated optical permittivities. That leaves a lone hole at its nearest interface, with the thick layer on each side going on for ever, and with any layer of under 8.5 Å between them as it is. No layer has free carriers. The defect has the lowest form that a search found near its site, from starts that were built by rule or proposed by learned potentials. It's named as it was built, and its bonds show what it became. Only a few of the added and near atoms have a hole. Most near ones were picked for a bond to an added atom or for the largest change of their potential in our DFT code, so they aren't typical. Each charge has the spin that a search for lower electronic states found in our DFT code, and keeps it with the hole. Of the charges that stayed at the defect, those given are up to three that HSE06 has lowest as the Fermi level crosses the gap of GaN, with the one at its top, and the neutral one of a bare O vacancy. None under −4 was tried, and those over +4 only for some impurities and added protons. The defect's own images are removed by that model too, with static permittivities, and its cell is lined up with the clean stack at the far atoms. The PAW files are Ga_d, H, N, O and Si_GW. VASP's warning from BRMIX comes once, as a charged cell's run starts from neutral atoms' densities, and is harmless there. Where mixing didn't settle, a run went on by direct minimisation, and any error from FEXCP is that first try's.", "known_errors": "Against measurements, this study's HSE06 values (r²SCAN's at metals) were off on average by 0.32 eV (28.4%) in 55 shifts of atoms at interfaces or defects (with the right sign in 50 of the 51 of 0.3 eV or more), 0.33 eV (12.1%) in 16 shifts between layers (with the right sign in 16 of the 16 of 0.3 eV or more) and 0.42 eV (42% of a typical shift of 1 eV) in 38 lines counted from another element's or from a metal's Fermi level. Our marks are 25% with nine right signs in ten for each of the first two groups, and 0.5 eV for the third. By those, the first misses. Without GeO₂'s values, whose miss led us to change Ge's PAW file, the first group was 0.29 eV (26.6%) off, and the first misses. 49 more measured values have no calculated one. A measured peak's assignment to a bonding is itself often inferred, and some were measured on another shell, as Ga's and Ge's 3d. Of the shifts in the first two groups, Ga's 6 were 0.39 eV (55%) off, too small. As a test of the frozen core, HSE06's shifts between gas molecules were set against all-electron ΔSCF in PySCF: N 1s was, on average over 5 shifts, 0.07 eV (2%) off; Ga 2p was, on average over 2 shifts, 0.08 eV (5%) too large. In r²SCAN, a cell of twice the area moved six shifts in three clean stacks by up to 0.04 eV (4% of a shift of 1 eV), and a 4 × 4 mesh of k-points by up to 0.01. A shift between two layers includes this model's interface dipole. Its error can only be judged from the band offsets, which have the functional's own error too. In our DFT code's HSE06 its barrier for holes from GaN into amorphous SiO₂, at its (0001) face, is 1.16 eV (53%) under the median of 4 laboratories' measurements, which span 1.4 eV. In our DFT code's HSE06 its barrier for holes from GaN into amorphous SiO₂, at its (000-1) face, is 1.60 eV (60%) under the median of 2 laboratories' measurements, which span 1.1 eV. Over this study's defects the size checks average 0.02, 0.03 and 0.07 eV at charges 0, ±1 and ±2 (about 9, 3 and 6% of the initial-state changes), though far-reaching forms have none. At ±3 and ±4, where few have one, the correction for the defect's images averages 0.4 eV (25%). No higher charge has one, so those are the least sure. ", "conventions": "A shift is positive where the binding energy is higher, and counts from a layer's mean line in the clean stack: N 1s and Ga 2p from that of the GaN. A mean line is that of the layer's regular inner atoms, with their mean initial state and the mean screening of up to three of them. A shift's initial-state part is that of the core's Kohn–Sham level in the ground state, and its final-state part is the rest, which comes from how the hole is screened. Each binding energy is calculated as a difference from the same line in a gas, and put on an absolute scale by the measured N 1s at 405.56 eV in NH₃ (as given in Huang, J. Chem. Theory Comput., 20, 7990, 2024). A shift uses no measured value. The valence edge of GaN is its bulk's, at the layer's middle in the clean stack, in each functional's own bands, and a crystal's includes spin–orbit coupling. Its distance from this cell's last filled level is our DFT code's, with r²SCAN's for PBEsol. A measurement from the Fermi level is higher by that level's height over the edge. An IAO charge is an atom's charge in our DFT code's intrinsic atomic orbitals, in HSE06, without the hole. Atoms keep their numbers in the clean stack. A depth counts from the plane that divides two layers, which an interface's own atoms can lie on either side of. Interface 1 is the Ga face, (0001), of GaN under SiO₂. Interface 2 is the N face, (000-1), of GaN under SiO₂. Added atoms follow the last. A change is an atom's binding energy with the defect, less its own in the clean stack. Places in Å count from the defect's centre, with z across the layers. A size check is what a cell of twice the area, relaxed again, would add to a line's initial-state part, going by the potential at that atom in our DFT code's HSE06. The values don't include it.", "mean_lines_of_the_clean_stack": [{"line": "Ga 2p", "layer": "GaN", "inner_atoms": 45, "of_which_a_hole_counts_in_the_mean": 1, "shift_eV": "the zero", "Ga 2p binding energy from the valence edge of GaN, less that of gaseous GaCl₃ from the vacuum, eV": {"HSE06": -11.11, "r²SCAN": -10.52, "PBEsol": -10.16}, "standard_deviation_of_their_initial_state_shifts_in_PBEsol_eV": 0.11, "slope_of_the_layer's_initial_state_shifts_along_z_in_PBEsol_eV_per_nm": -0.02, "part of the line that is screening by the other layers, in the continuum model, eV": 0.05}, {"line": "N 1s", "layer": "GaN", "inner_atoms": 45, "of_which_a_hole_counts_in_the_mean": 1, "shift_eV": "the zero", "N 1s binding energy from the valence edge of GaN, eV": {"HSE06": 395.29, "r²SCAN": 395.77, "PBEsol": 396.26}, "standard_deviation_of_their_initial_state_shifts_in_PBEsol_eV": 0.08, "slope_of_the_layer's_initial_state_shifts_along_z_in_PBEsol_eV_per_nm": -0.02, "part of the line that is screening by the other layers, in the continuum model, eV": 0.05}], "the_same_atoms_in_the_clean_stack": [{"atom": "N39", "place": "3.2 Å into the GaN from interface 2", "bonds_angstrom": {"Ga51": 1.947, "Ga56": 1.961, "Ga57": 1.962, "Ga24": 1.999}, "iao_charge": -0.85, "N 1s shift, eV": {"HSE06": 0.12, "r²SCAN": 0.11, "PBEsol": 0.1}, "parts_of_PBEsol's_shift_eV": {"initial_state": 0.15, "final_state": -0.05}}, {"atom": "Ga24", "place": "1.2 Å into the GaN from interface 2", "bonds_angstrom": {"N12": 1.94, "N11": 1.964, "N6": 1.996, "N39": 1.999}, "iao_charge": 0.84, "Ga 2p shift, eV": {"HSE06": 0.41, "r²SCAN": 0.38, "PBEsol": 0.36}, "parts_of_PBEsol's_shift_eV": {"initial_state": 0.25, "final_state": 0.11}}, {"atom": "N6", "place": "0.4 Å into the GaN from interface 2", "bonds_angstrom": {"Si179": 1.903, "Ga22": 1.982, "Ga24": 1.996, "Ga21": 2.013}, "iao_charge": -0.87, "N 1s shift, eV": {"HSE06": 0.52, "r²SCAN": 0.51, "PBEsol": 0.47}, "parts_of_PBEsol's_shift_eV": {"initial_state": 0.35, "final_state": 0.12}}], "with_the_defect": [{"charge": "+1", "net_spin_moment_mu_B": 0, "Fermi levels at which our DFT code's HSE06 has it lowest of the charges that stayed at the defect, in eV over the valence edge of GaN where that layer comes nearest, in a gap of 3.21 eV": [0.0, 3.05], "place": "2.5 Å into the GaN from interface 2", "new_bonds_angstrom": {"Ga24–O160": 2.01, "N39–H267": 1.01}, "broken_bonds_angstrom": {"Ga24–N39": 3.16}, "atoms_with_a_hole": [{"atom": "N39", "which": "bonded to the added H", "place": "3.5 Å into the GaN from interface 2", "bonds_angstrom": {"H267": 1.011, "Ga51": 1.951, "Ga56": 1.954, "Ga57": 1.957}, "iao_charge": -0.8, "N 1s shift, eV": {"HSE06": 1.32, "r²SCAN": 1.31, "PBEsol": 1.14}, "parts_of_PBEsol's_shift_eV": {"initial_state": 0.74, "final_state": 0.4}, "change_eV": {"HSE06": 1.21, "r²SCAN": 1.2, "PBEsol": 1.05}, "parts_of_PBEsol's_change_eV": {"initial_state": 0.59, "final_state": 0.46}, "size_check_eV": 0.05}, {"atom": "Ga24", "which": "2.2 Å from the defect's centre", "place": "0.4 Å into the GaN from interface 2", "bonds_angstrom": {"N12": 1.887, "N6": 1.915, "N11": 1.996, "O160": 2.01}, "iao_charge": 0.88, "Ga 2p shift, eV": {"HSE06": 1.5, "r²SCAN": 1.44, "PBEsol": 1.37}, "parts_of_PBEsol's_shift_eV": {"initial_state": 1.19, "final_state": 0.18}, "change_eV": {"HSE06": 1.09, "r²SCAN": 1.05, "PBEsol": 1.01}, "parts_of_PBEsol's_change_eV": {"initial_state": 0.94, "final_state": 0.07}, "size_check_eV": 0.05}, {"atom": "N6", "which": "3.0 Å from the defect's centre", "place": "0.3 Å into the GaN from interface 2", "bonds_angstrom": {"Si179": 1.893, "Ga24": 1.915, "Ga22": 2.014, "Ga21": 2.061}, "iao_charge": -0.87, "N 1s shift, eV": {"HSE06": 1.26, "r²SCAN": 1.23, "PBEsol": 1.15}, "parts_of_PBEsol's_shift_eV": {"initial_state": 1.02, "final_state": 0.13}, "change_eV": {"HSE06": 0.74, "r²SCAN": 0.72, "PBEsol": 0.68}, "parts_of_PBEsol's_change_eV": {"initial_state": 0.67, "final_state": 0.01}, "size_check_eV": 0.04}], "near_atoms_angstrom": {"H267": [0.0, 0.0, 0.0], "N39": [-0.08, 0.0, 1.01], "Ga24": [-0.15, 0.11, -2.15], "Ga56": [1.26, -1.32, 1.53], "Ga57": [0.35, 1.83, 1.55], "Ga51": [-1.9, -0.51, 1.49], "N11": [1.2, -1.33, -1.84], "N12": [0.4, 1.9, -1.94], "N6": [-1.98, -0.46, -2.22], "N42": [2.98, -0.78, 0.79], "N34": [2.1, 2.28, 0.86], "N38": [0.78, -3.05, 0.82], "Ga27": [2.97, -0.76, -1.16], "Ga19": [2.11, 2.28, -1.08], "N36": [-2.3, -2.25, 0.73], "N32": [-0.97, 3.05, 0.84], "N37": [-3.17, 0.76, 0.77]}, "PBEsol's initial-state changes of the near atoms' lines, with no hole, eV": {"N39 1s": 0.59, "Ga24 2p": 0.94, "Ga56 2p": 0.36, "Ga57 2p": 0.37, "Ga51 2p": 0.4, "N11 1s": 0.56, "N12 1s": 0.6, "N6 1s": 0.67, "N42 1s": 0.37, "N34 1s": 0.39, "N38 1s": 0.34, "Ga27 2p": 0.43, "Ga19 2p": 0.46, "N36 1s": 0.39, "N32 1s": 0.38, "N37 1s": 0.4}}, {"charge": "−1", "net_spin_moment_mu_B": 0, "Fermi levels at which our DFT code's HSE06 has it lowest of the charges that stayed at the defect, in eV over the valence edge of GaN where that layer comes nearest, in a gap of 3.21 eV": [3.06, 3.21], "place": "2.0 Å into the GaN from interface 2", "new_bonds_angstrom": {"Ga17–H267": 1.89, "Ga22–H267": 1.81, "Ga24–H267": 1.74}, "atoms_with_a_hole": [{"atom": "N39", "which": "2.3 Å from the defect's centre", "place": "3.3 Å into the GaN from interface 2", "bonds_angstrom": {"Ga56": 1.906, "Ga51": 1.941, "Ga57": 1.947, "Ga24": 2.081}, "iao_charge": -0.85, "N 1s shift, eV": {"HSE06": -0.69, "r²SCAN": -0.68, "PBEsol": -0.65}, "parts_of_PBEsol's_shift_eV": {"initial_state": -0.56, "final_state": -0.09}, "change_eV": {"HSE06": -0.81, "r²SCAN": -0.78, "PBEsol": -0.74}, "parts_of_PBEsol's_change_eV": {"initial_state": -0.71, "final_state": -0.03}, "size_check_eV": -0.01}, {"atom": "Ga24", "which": "bonded to the added H", "place": "1.2 Å into the GaN from interface 2", "bonds_angstrom": {"H267": 1.744, "N12": 1.968, "N11": 2.041, "N6": 2.055, "N39": 2.081}, "iao_charge": 0.8, "Ga 2p shift, eV": {"HSE06": -0.42, "r²SCAN": -0.44, "PBEsol": -0.44}, "parts_of_PBEsol's_shift_eV": {"initial_state": -0.53, "final_state": 0.09}, "change_eV": {"HSE06": -0.82, "r²SCAN": -0.83, "PBEsol": -0.8}, "parts_of_PBEsol's_change_eV": {"initial_state": -0.77, "final_state": -0.03}, "size_check_eV": -0.01}, {"atom": "N6", "which": "2.4 Å from the defect's centre", "place": "0.3 Å into the GaN from interface 2", "bonds_angstrom": {"Si179": 1.836, "Ga21": 1.974, "Ga22": 2.026, "Ga24": 2.055}, "iao_charge": -0.9, "N 1s shift, eV": {"HSE06": -0.52, "r²SCAN": -0.5, "PBEsol": -0.5}, "parts_of_PBEsol's_shift_eV": {"initial_state": -0.61, "final_state": 0.11}, "change_eV": {"HSE06": -1.04, "r²SCAN": -1.01, "PBEsol": -0.97}, "parts_of_PBEsol's_change_eV": {"initial_state": -0.96, "final_state": -0.01}, "size_check_eV": 0.01}], "near_atoms_angstrom": {"H267": [0.0, 0.0, 0.0], "Ga24": [1.18, -1.07, -0.71], "Ga22": [-1.66, -0.38, -0.6], "Ga17": [0.44, 1.75, -0.57], "N39": [1.34, -1.23, 1.36], "N37": [-1.82, -0.44, 1.4], "N1": [-1.42, 1.49, -1.16], "N32": [0.43, 1.87, 1.44], "N12": [1.86, 0.64, -1.41], "N6": [-0.54, -1.73, -1.62], "Ga51": [-0.44, -1.68, 1.98], "Ga57": [1.73, 0.56, 2.01], "Ga46": [-1.34, 1.33, 2.02], "Si205": [-1.43, 1.61, -2.9], "Ga21": [-0.93, -3.44, -0.72], "O216": [-1.6, 0.06, -3.29], "Ga19": [3.53, 1.09, -0.57]}, "PBEsol's initial-state changes of the near atoms' lines, with no hole, eV": {"Ga24 2p": -0.77, "Ga22 2p": -0.75, "Ga17 2p": -0.67, "N39 1s": -0.71, "N37 1s": -0.59, "N1 1s": -0.8, "N32 1s": -0.5, "N12 1s": -0.83, "N6 1s": -0.96, "Ga51 2p": -0.42, "Ga57 2p": -0.41, "Ga46 2p": -0.39, "Si205 2p": -0.59, "Ga21 2p": -0.46, "O216 1s": -0.61, "Ga19 2p": -0.45}}], "agreement_of_the_functionals_on_the_changes": {"margin": 0.1, "all methods": {"on_each_atom's_sign": {"agree": 6, "disagree": 0}, "on_each_pair's_order": {"agree": 13, "disagree": 0, "too_close_to_tell": 2}}, "r²SCAN against HSE06": {"on_each_atom's_sign": {"agree": 6, "disagree": 0}, "on_each_pair's_order": {"agree": 14, "disagree": 0, "too_close_to_tell": 1}, "mean_difference": -0.00333, "mean_absolute_difference_as_percent_of_the_mean_size": 2.5, "mean_absolute_difference_in_changes_between_atoms_as_percent_of_their_mean_size": 2.7}, "PBEsol against HSE06": {"on_each_atom's_sign": {"agree": 6, "disagree": 0}, "on_each_pair's_order": {"agree": 13, "disagree": 0, "too_close_to_tell": 2}, "mean_difference": -0.0233, "mean_absolute_difference_as_percent_of_the_mean_size": 8.1, "mean_absolute_difference_in_changes_between_atoms_as_percent_of_their_mean_size": 9.1}}, "median minutes for one hole on 32 CPUs, with each functional starting from the last one's orbitals": {"PBEsol": 6.0, "r²SCAN": 6.2, "HSE06": 52.1}, "run_times": ["single points of the ground state in VASP, in PBEsol, then r²SCAN, then HSE06, 3 runs (266 to 267 atoms): 4,218 to 6,560 s each on 32 vCPUs (AMD EPYC, Intel Xeon).", "single points with a core hole in VASP, in PBEsol, then r²SCAN, then HSE06, 11 runs (266 to 267 atoms): 2,727 to 5,649 s each on 32 vCPUs (AMD EPYC, Intel Xeon)."]}